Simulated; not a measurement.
{"formula": "CaY2Al", "space_group": "Immm", "property": "plasma frequency and Fermi velocity", "method": {"name": "r²SCAN", "program": "The DFT code and BoltzTraP2 26.3.1", "known_error": "In our tests on 28 metals, its plasma frequencies missed the measured ones by 13% in the median and were mostly too high, most of all in the magnets Fe and FeSn, at 1.7 and 2.6 times the measured."}, "notes": ["BoltzTraP2 interpolated the bands from 290 irreducible k-points. The sums over the Fermi surface are at 300 K, without spin–orbit coupling. The plasma frequency is Drude's, unscreened. All electrons are taken to have one mean free path λ, which isn't calculated. Correlations that make electrons heavier are left out."], "structure": {"cell": {"a": 3.766, "b": 5.457, "c": 11.649}, "sites": [["Ca", "2a", 0, 0, 0], ["Y", "4j", 0.5, 0, 0.2909], ["Al", "2c", 0.5, 0.5, 0]], "relaxed_in": "r²SCAN", "starting_structure": "a calculated one from the Alexandria database"}, "values": {"plasma_frequency_eV": 2.64, "rms_fermi_velocity_1e5_m_per_s": 3.89, "resistivity_times_mean_free_path_1e-16_ohm_m2": 31.6, "lowest_plasma_frequency_eV": 1.65, "highest_plasma_frequency_eV": 3.54, "resistivity_times_mean_free_path_along_best_axis_1e-16_ohm_m2": 21.5, "resistivity_times_mean_free_path_along_worst_axis_1e-16_ohm_m2": 58.2}, "ground_state": {"method": "r²SCAN", "program": "dft", "energy_above_hull_meV_per_atom": 113, "magnetic_order": "none"}, "notes_on_the_results": {"notes": ["The plasma frequency is 3.54 eV along a, 2.38 along b and 1.65 along c, with a root mean square of 2.64. On their own k-mesh, these sums have 0.53 states per eV and atom at the Fermi level.", "The resistivity times λ is 21.5 × 10⁻¹⁶ Ω m² along a, 32.0 along b and 58.2 along c, with a harmonic mean of 31.6."]}, "run_times": {"this_property": ["r²SCAN single point with band energies, 3 runs (4 atoms, 432 k-points): from 12 s (bands at 110 k-points) to 16 s (bands at 290 k-points) on 4 vCPUs (Intel Xeon), summing to 42 s.", "BoltzTraP2, band interpolation and Boltzmann transport, 2 runs (4 atoms): 4 s (4 bands, 110 irreducible k-points) and 4 s (5 bands, 290 irreducible k-points) on 4 vCPUs (AMD EPYC).", "Together these used 3.3 vCPU-minutes."]}}